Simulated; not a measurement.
{"formula": "Sr2AuNpS5", "space_group": "Cmc2_1", "property": "Mössbauer parameters", "of": {"nucleus": "197Au"}, "method": {"name": "r²SCAN", "program": "dft", "known_error": "Those of linear gold(I) were 11 to 38% too small, and those of square-planar gold(III) up to 1.9 mm/s off, most of all where the measured one is near zero. These runs use the DFT code's usual PAW data, as the ground state did."}, "notes": ["The hyperfine field rests on the calculated magnetic order, leaves out its orbital and dipolar parts, which can be as large, and isn't given as a value. It has hardly been tested at this nucleus, and may be several times off.", "Spin–orbit coupling is left out, which can move the gradients at and beside Au and Np. In our tests it moved some heavy elements' by next to nothing, and Bi's in Bi₂Se₃ by over half.", "The gradients are those of the magnetic state, whose order, uneven filling of the orbitals or slight distortion can give a site a gradient or an asymmetry that the structure's symmetry forbids.", "The remaining notes are on the crystal's structure and ground state.", "A partly filled 5f shell has several states in r²SCAN, and a calculation can end in one that is up to 0.1 eV per atom above the lowest, with another gap and another ranking of the magnetic orders.", "The ground state's moments on neptunium are the spins alone, without the orbital moments that spin–orbit coupling brings. The real moments on neptunium, and their order, may be quite different, or they may vanish.", "r²SCAN puts the filled 5f levels of neptunium too high and the empty ones too low, which can close a gap.", "r²SCAN can give a metal moments that are too large, or that the real one lacks, and can choose the wrong order."], "caution": "The crystal's structure or ground state is in some doubt; see the notes after the results.", "values": {"sites": {"Au": {"isomer_shift_mm_per_s": null, "quadrupole_splitting_mm_per_s": -2.58, "Vzz_1e21_V_per_m2": -22.5, "asymmetry": 0.73, "Vzz_axis": "towards a neighbouring S", "contact_hyperfine_field_T": null}}}, "structure": {"cell": {"a": 3.962, "b": 17.618, "c": 12.456}, "sites": [["Sr", "4a", 0, 0.1175, 0], ["Sr", "4a", 0, 0.1255, 0.3643], ["Au", "4a", 0, 0.4635, 0.239], ["Np", "4a", 0, 0.1991, 0.6753], ["S", "4a", 0, 0.0461, 0.6325], ["S", "4a", 0, 0.2951, 0.0272], ["S", "4a", 0, 0.3016, 0.3255], ["S", "4a", 0, 0.3493, 0.6795], ["S", "4a", 0, 0.498, 0.9199]], "relaxed_in": "r²SCAN", "starting_structure": "a calculated one from the Alexandria database"}, "ground_state": {"method": "r²SCAN", "program": "dft", "energy_above_hull_meV_per_atom": 77, "magnetic_order": "antiferromagnetic", "kind_of_order_is_decided_in_this_method": null}, "notes_on_the_results": {"notes": ["The parameters are for atoms at rest. Velocities are for the γ ray of 77.3 keV. The splitting has the sign of eQVzz, for the ground level's tabulated quadrupole moment Q of +547 mb (Stone, IAEA, INDC(NDS)-0833, 2021).", "At Au the isomer shift comes out as +0.97 mm/s.", "At Au the calculation gives a contact hyperfine field of size 2.4 T.", "By Löwdin's projections in the DFT code, Au's d orbitals hold 9.53 electrons, and dxy + dx²−y² − (dxz + dyz)/2 − dz² is +0.13, with z along the axis of Vzz. These counts move charge from anions to cations, so they compare only between sites with like neighbours, and to about 0.03 electron. A positive imbalance makes Vzz more positive, but uneven p orbitals, which aren't counted, often outweigh it.", "The isomer shift is against a source in Pt, from the density at the nucleus by a straight line that is fitted to the measured shifts of 12 sites. It misses those by nearly a fifth of their range, so the shift isn't given as a value.", "The remaining notes are on the crystal's structure and ground state.", "The magnetic order is undecided, since the states that were compared may fill their orbitals differently.", "We don't give a verdict on whether the magnetic order is decided, which is in doubt."]}, "run_times": {"this_property": ["r²SCAN single point with electric field gradients (18 atoms, 540 k-points, spin-polarised): 7.4 min on 16 vCPUs (Intel Xeon).", "r²SCAN single point with electric field gradients on a coarser k-mesh as a check (18 atoms, 240 k-points, spin-polarised): 4.2 min on 16 vCPUs (Intel Xeon).", "r²SCAN single point (18 atoms, 240 k-points, spin-polarised): 7.7 min on 16 vCPUs (AMD EPYC).", "Together these used 5.2 vCPU-hours."]}}